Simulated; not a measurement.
{"formula": "Sr6Se5S", "space_group": "C2/m", "property": "surface energy and band edges", "of": {"face": "(1 3 1)", "termination": "Sr6Se5S, with Sr6Se5S at 3.10 Å beneath it as cut"}, "method": {"name": "r²SCAN+rVV10 on a slab, with HSE06 for the band edges that are marked so", "program": "dft", "known_error": "In our tests on ten faces, ionisation energies were on average 0.4 eV off in HSE06 and 0.8 in r²SCAN, and up to 1.1 and 1.7 too low (MgO), and seven faces' affinities 0.3 and 0.4 eV off on average, and up to 0.9 and 1.2; the surface energy is untested."}, "notes": ["The cut breaks 8.7 Sr–Se (3.10 to 3.14 Å) and 1.7 Sr–S (3.06 Å) bonds per nm², for the two new faces together.", "The slab is bare and stoichiometric. A learned potential (PET-OMat) chose its cut and starting positions, from which r²SCAN+rVV10 relaxed it, with its middle held. A reconstruction may have been missed.", "The remaining notes are on the crystal's structure and ground state.", "The gap in r²SCAN+rVV10 is typically 20 to 30% too narrow, by our tests."], "structure": {"cell": {"a": 7.6, "b": 13.162, "c": 7.598, "beta": 109.48}, "sites": [["Sr", "4i", 0.2546, 0, 0.7468], ["Sr", "8j", 0.2464, 0.3361, 0.7473], ["Se", "2a", 0, 0, 0], ["Se", "4g", 0, 0.3324, 0], ["Se", "4h", 0, 0.1666, 0.5], ["S", "2d", 0, 0.5, 0.5]], "relaxed_in": "r²SCAN+rVV10", "starting_structure": "a calculated one from the Alexandria database", "slab": {"atoms": 72, "thickness_A": 18.6, "surface_cell": {"a": 9.81, "b": 12.41, "gamma": 71.6}}}, "values": {"surface_energy_J_per_m2": 0.52, "ionisation_energy_eV": 4.79, "electron_affinity_eV": 2.18, "ionisation_energy_hse06_eV": 5.07, "electron_affinity_hse06_eV": 1.96, "gap_at_face_eV": 2.62, "tensile_surface_stress_averaged_over_directions_N_per_m": 0.8, "outer_atoms_move_out_from_slab_middle_A": {"Sr": -0.07, "Se": 0.04, "S": -0.07}}, "ground_state": {"method": "r²SCAN+rVV10", "program": "dft", "energy_above_hull_meV_per_atom": 4, "magnetic_order": "none"}, "run_times": {"this_property": ["The learned potential PET-OMat, first guess at the structure, which DFT may not use (12 atoms): 10 s on 4 vCPUs (AMD EPYC).", "The learned potential PET-OMat, screening and relaxations of candidate slabs, 3 runs (at most 128 atoms): from 28 s (1 face) to 4.5 min (17 faces) on 16 vCPUs (AMD EPYC), summing to 5.7 min.", "r²SCAN+rVV10 relaxation in a fixed cell, 6 runs (cell with vacuum, 4 steps): from 20 s (24 atoms, 9 k-points) to 58 s (72 atoms, 4 k-points) on 16 vCPUs (AMD EPYC), summing to 3.9 min.", "r²SCAN+rVV10 single point, 8 runs (cell with vacuum): from 13 s (24 atoms, 9 k-points) to 63 s (72 atoms, 6 k-points) on 16 vCPUs (AMD EPYC), summing to 4.0 min.", "r²SCAN+rVV10 single point, 4 runs: from 14 s (12 atoms, 48 k-points) to 23 s (24 atoms, 4 k-points, cell with vacuum) on 4 vCPUs (AMD EPYC), summing to 72 s.", "r²SCAN+rVV10 single point with band energies, 3 runs (cell with vacuum): from 43 s (36 atoms, 9 k-points, bands at 20 k-points) to 2.5 min (72 atoms, 6 k-points, bands at 14 k-points) on 16 vCPUs (AMD EPYC), summing to 5.3 min.", "r²SCAN+rVV10 single point with band energies (12 atoms, 3×3×3 k-mesh, bands at 1 k-point): 11 s on 4 vCPUs (AMD EPYC).", "HSE06 single point with band energies, 2 runs (12 atoms, 3×3×3 k-mesh): 26 s (bands at 3 k-points) and 29 s (bands at 1 k-point) on 16 vCPUs (AMD EPYC).", "HSE06 single point, 3 runs (cell with vacuum): from 31 s (24 atoms, 4 k-points) to 67 s (48 atoms, 2 k-points) on 16 vCPUs (AMD EPYC), summing to 2.8 min.", "Together these used 6.1 vCPU-hours.", "These runs were for 3 cuts of its faces together."]}}